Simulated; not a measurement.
{"material": "amorphous Sr₃₈Si₃₂Al₃₀ oxide", "family": "silicate glasses and oxynitrides", "design": {"base": "Si", "second": "Al", "second_percent": 30, "third": "Sr", "third_percent": 38, "fourth": null, "fourth_percent": 0, "nitrogen": 0}, "nominal_atomic_percent": {"Al": 12.15, "O": 59.51, "Si": 12.96, "Sr": 15.38}, "method": "One cell of this glass, which learned potentials quenched from the melt and DFT then relaxed. One cell's values scatter about the glass's. Springs kept the hot anions from pairing. So fast a quench leaves more disorder than a real glass has, and the composition may really crystallise or unmix. VASP then calculated the cells in r²SCAN+rVV10 at one k-point, without spin. A cell counts as relaxed if no force is over 0.15 eV/Å. A learned potential proposes how the ions follow a strain or a field, and directions in which it slides are pinned. That can leave one cell's modulus a fifth too high. The moduli are Voigt's averages, an upper bound. Neighbours are counted within 1.32 times the cation's usual distance to its three nearest anions, and their means are over the cations. The mean bond length averages each kind of bond's median. The formation energy is from the elements' crystals and molecules, whose runs had their own cutoff and k-meshes, with no correction. The electrons' responses are plain r²SCAN's. The spectrum is of independent electrons on a finer mesh, with the empty bands raised by HSE06's shift. Tauc's line is fitted where α is 30,000 to 200,000 per cm, and no gap is given where it ends well below the cells' lowest transitions. The index is at 633 nm, from ε∞ in a finite field, with that spectrum's dispersion.", "check_against_measurements": {"summary": "Against measurements on dense films and bulk glasses of oxides and oxynitrides, this method's mean error, and its root-mean-square error in a change, were: density 1% low and 5% (45 cases); Young's modulus 18% low and 21% (29 cases); index 1% high and 3% (34 cases); dielectric constant κ 3% low and 37% (76 cases); Tauc gap 13% low and 23% (31 cases, and 1 with no value). Over amorphous materials of all sorts, they were 1% high and 2% for 50 bond lengths, and 1% high and 13% for 53 coordination numbers. No formation energy or thermal conductivity was compared.", "properties": {"density": {"bar": "met", "least_change_taken_as_resolved": "12%"}, "Young's modulus": {"bar": "missed, with an error in a change of 21% (23% among films), against a bar of 11% and 64% for predicting no change", "least_change_taken_as_resolved": "26%"}, "refractive index": {"bar": "missed, with an error in a change of 4.1% among films, against a bar of 3.5% and 19% for predicting no change", "least_change_taken_as_resolved": "7%"}, "dielectric constant κ": {"bar": "missed, with an error in a change of 37% (45% among films), against a bar of 15% and 90% for predicting no change", "least_change_taken_as_resolved": "45%"}, "Tauc gap": {"bar": "missed, with an error in a change of 23%, against a bar of 9% and 39% for predicting no change", "least_change_taken_as_resolved": "26%"}, "mean bond length": {"bar": "missed, with an error in a change of 2.7% among films, against a bar of 2% and 22% for predicting no change", "least_change_taken_as_resolved": "4%"}, "mean coordination number": {"bar": "missed, with an error in a change of 13% (15% among films), against a bar of 10% and 69% for predicting no change", "least_change_taken_as_resolved": "17%"}}}, "atoms_in_the_cell": {"Al": 12, "O": 59, "Si": 13, "Sr": 15}, "density_g_per_cm3": 3.422, "youngs_modulus_gpa": 64.87, "mean_coordination": 4.95, "mean_bond_length_angstrom": 2.126, "formation_energy_ev_per_atom": -3.205, "static_dielectric_constant": 8.022, "refractive_index": 1.634, "tauc_gap_ev": 5.9, "bulk_modulus_gpa": 54.633, "shear_modulus_gpa": 24.91, "electronic_dielectric_constant": 2.627, "hse06_gap_between_levels_at_gamma_ev": 4.792, "failures": [], "structure_from_the_learned_potential": {"cubic_cell_side_angstrom": 11.356, "positions_angstrom": {"Al": [[0.259, 2.298, 0.454], [9.121, 5.351, 4.055], [1.187, 1.554, 3.316], [0.86, 6.059, 4.445], [1.515, 10.614, 4.143], [6.901, 5.991, 6.381], [1.567, 8.63, 5.898], [4.576, 6.53, 7.745], [7.024, 11.291, 8.485], [4.518, 0.127, 8.928], [10.056, 8.186, 4.623], [4.156, 0.19, 2.45]], "O": [[4.105, 1.207, 1.023], [8.365, 1.007, 3.711], [2.644, 8.488, 9.973], [0.782, 9.86, 2.798], [7.712, 10.174, 7.368], [3.454, 5.165, 3.19], [0.641, 5.625, 2.792], [2.186, 5.342, 0.658], [4.279, 9.843, 2.2], [1.909, 2.382, 11.217], [7.809, 4.905, 10.253], [7.315, 7.498, 7.148], [1.896, 4.745, 5.368], [11.21, 4.05, 0.679], [11.316, 9.139, 5.4], [7.386, 11.202, 1.457], [9.223, 3.625, 3.792], [0.535, 4.986, 7.56], [5.642, 0.705, 3.323], [11.345, 6.687, 0.472], [6.99, 2.794, 5.058], [10.938, 9.22, 11.313], [10.019, 3.017, 8.792], [1.95, 7.268, 4.927], [9.435, 2.034, 5.909], [8.79, 7.752, 0.529], [3.191, 10.55, 8.336], [7.656, 5.695, 4.879], [7.108, 2.436, 1.872], [3.852, 1.406, 9.899], [8.81, 5.906, 2.399], [2.643, 9.862, 5.268], [6.033, 9.216, 5.477], [7.238, 4.793, 7.671], [8.69, 8.882, 5.43], [10.456, 6.383, 4.8], [2.683, 0.506, 3.375], [10.388, 1.424, 10.831], [9.528, 8.377, 2.951], [10.632, 0.52, 8.285], [2.961, 5.786, 7.905], [8.193, 0.992, 9.291], [4.303, 8.231, 7.799], [5.594, 0.708, 7.636], [0.122, 1.455, 1.954], [3.898, 7.147, 1.588], [5.382, 5.889, 9.187], [4.11, 3.194, 4.778], [5.167, 5.881, 6.232], [1.741, 3.165, 3.414], [0.549, 0.683, 4.749], [5.812, 3.351, 9.36], [5.905, 10.778, 9.808], [6.887, 7.801, 2.379], [1.625, 8.57, 7.665], [2.14, 11.101, 11.267], [2.623, 3.248, 7.465], [10.23, 7.283, 9.608], [4.68, 4.557, 0.94]], "Si": [[6.589, 4.77, 9.224], [2.055, 4.694, 7.099], [7.348, 8.912, 6.352], [2.878, 3.962, 4.175], [9.767, 1.518, 9.277], [10.248, 7.779, 11.131], [8.503, 2.419, 4.68], [2.936, 1.109, 11.245], [3.042, 8.931, 8.473], [7.111, 0.951, 2.604], [8.423, 7.486, 2.135], [0.63, 5.376, 1.229], [3.627, 5.581, 1.552]], "Sr": [[6.285, 1.644, 11.065], [4.694, 11.155, 5.523], [0.202, 2.383, 6.873], [9.508, 5.28, 8.393], [1.183, 6.667, 9.393], [8.762, 4.01, 0.917], [5.932, 4.077, 3.329], [5.394, 3.096, 6.838], [2.164, 8.936, 1.123], [3.599, 3.965, 10.07], [10.135, 10.703, 1.799], [4.638, 7.923, 3.874], [0.67, 10.413, 9.547], [5.988, 9.179, 0.638], [9.783, 11.031, 6.029]]}}, "structure_relaxed_by_dft": {"cubic_cell_side_angstrom": 11.267, "positions_angstrom": {"Al": [[0.205, 2.321, 0.501], [9.131, 5.229, 3.989], [1.164, 1.584, 3.316], [0.896, 6.037, 4.445], [1.488, 10.576, 4.193], [6.857, 5.923, 6.227], [1.57, 8.543, 5.93], [4.541, 6.51, 7.604], [6.946, 11.174, 8.432], [4.441, 0.111, 8.854], [9.983, 8.099, 4.578], [4.099, 0.205, 2.441]], "O": [[3.991, 1.217, 1.022], [8.33, 0.952, 3.696], [2.671, 8.362, 9.987], [0.693, 9.753, 2.925], [7.666, 10.041, 7.353], [3.499, 5.181, 3.119], [0.712, 5.699, 2.776], [2.192, 5.322, 0.618], [4.198, 9.761, 2.252], [1.816, 2.382, 11.071], [7.802, 5.114, 10.03], [7.374, 7.374, 7.048], [1.919, 4.689, 5.274], [11.114, 4.061, 0.745], [11.204, 8.973, 5.491], [7.312, 11.068, 1.456], [9.334, 3.507, 3.929], [0.536, 4.945, 7.44], [5.591, 0.727, 3.288], [0.004, 6.669, 0.438], [6.942, 2.768, 4.971], [10.8, 9.214, 0.063], [9.82, 3.13, 8.727], [2.027, 7.216, 4.937], [9.254, 1.891, 6.015], [8.696, 7.616, 0.48], [3.083, 10.458, 8.339], [7.637, 5.616, 4.748], [7.116, 2.415, 1.843], [3.799, 1.407, 9.812], [8.786, 5.711, 2.313], [2.578, 9.844, 5.352], [5.962, 9.095, 5.463], [7.151, 4.708, 7.5], [8.613, 8.858, 5.321], [10.398, 6.3, 4.789], [2.643, 0.517, 3.395], [10.102, 1.642, 10.848], [9.445, 8.192, 2.904], [10.565, 0.619, 8.355], [2.943, 5.774, 7.77], [8.075, 1.005, 9.224], [4.322, 8.207, 7.795], [5.527, 0.668, 7.56], [0.115, 1.411, 1.958], [3.92, 7.142, 1.491], [5.306, 5.792, 9.014], [4.133, 3.179, 4.684], [5.125, 5.944, 6.052], [1.785, 3.177, 3.256], [0.532, 0.75, 4.776], [5.881, 3.307, 9.345], [5.811, 10.653, 9.737], [6.802, 7.555, 2.343], [1.624, 8.429, 7.688], [2.048, 11.003, 11.16], [2.644, 3.221, 7.398], [10.237, 7.382, 9.478], [4.706, 4.544, 0.863]], "Si": [[6.575, 4.75, 9.079], [2.064, 4.655, 6.993], [7.311, 8.818, 6.29], [2.909, 3.95, 4.067], [9.612, 1.628, 9.251], [10.165, 7.767, 11.04], [8.464, 2.334, 4.707], [2.84, 1.107, 11.132], [3.03, 8.837, 8.487], [7.073, 0.934, 2.59], [8.352, 7.297, 2.083], [0.645, 5.382, 1.23], [3.65, 5.573, 1.47]], "Sr": [[6.204, 1.544, 11.016], [4.662, 11.057, 5.437], [0.141, 2.418, 6.86], [9.418, 5.457, 8.156], [1.214, 6.536, 9.374], [8.673, 3.95, 0.616], [5.979, 4.107, 3.235], [5.377, 3.026, 6.76], [2.06, 8.884, 1.191], [3.616, 3.923, 9.942], [9.958, 10.636, 1.892], [4.577, 7.766, 3.889], [0.587, 10.228, 9.448], [5.803, 8.923, 0.63], [9.76, 10.883, 6.123]]}}, "run_times": ["melt and quench on the learned potential PET-MAD-S 1.6 (with VASP's single points, to correct its pressure), 6 runs (99 to 101 atoms): 5,919 to 14,065 s each on 4 vCPUs (AMD EPYC).", "r²SCAN+rVV10 relaxation in VASP, 6 runs (99 to 101 atoms): 224 to 1,133 s each on 16 vCPUs (AMD EPYC, Intel Xeon).", "r²SCAN response to a field in VASP, 4 runs (99 to 101 atoms): 853 to 1,479 s each on 16 vCPUs (AMD EPYC, Intel Xeon).", "r²SCAN+rVV10 force constants in VASP, 4 runs (99 to 101 atoms): 476 to 714 s each on 16 vCPUs (AMD EPYC, Intel Xeon).", "r²SCAN+rVV10 elastic constants in VASP, 6 runs (99 to 101 atoms): 637 to 1,480 s each on 16 vCPUs (AMD EPYC, Intel Xeon).", "HSE06 levels in VASP, 4 runs (99 to 101 atoms): 204 to 291 s each on 16 vCPUs (AMD EPYC, Intel Xeon).", "r²SCAN optical spectrum in VASP, 4 runs (99 to 101 atoms): 618 to 727 s each on 16 vCPUs (AMD EPYC)."]}